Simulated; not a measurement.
{"formula": "BP", "space_group": "F-43m", "property": "core-level binding energy in X-ray photoemission", "of": {"line": "B 1s"}, "method": {"name": "HSE06 without the valence electrons' spin–orbit coupling, with a core electron taken out of one atom in a supercell of 54 atoms, and the valence electrons relaxed (ΔSCF)", "program": "dft", "known_error": "In our tests without moments, this calculation in HSE06 missed 25 measured lines of B to Ti by 0.45 eV on average, mostly on the low side."}, "notes": ["The hole leaves the supercell charged. The DFT code adds 0.28 eV for its periodic images, with the electrons' permittivity of 8.7 that it gives in r²SCAN.", "Counted from the valence band's top, an energy tells as much of that top as of the atom's charge, and a spectrum that is counted from the Fermi level would lie higher.", "The energies are the calculation's own, with no measured line to set their scale. In the supercell, the DFT code's search for a lower state of the electrons was off. Satellites, vibrations and surfaces are left out.", "The remaining notes are on the crystal's structure and ground state.", "The gap in r²SCAN is typically 20 to 30% too narrow, by our tests."], "structure": {"cell": {"a": 4.537}, "sites": [["B", "4a", 0, 0, 0], ["P", "4c", 0.25, 0.25, 0.25]], "relaxed_in": "r²SCAN", "starting_structure": "a measured one from the Crystallography Open Database"}, "values": {"binding_energy_from_the_valence_band_top_eV": 187.48, "counted_from": "the valence band's top"}, "ground_state": {"method": "r²SCAN", "program": "dft", "energy_above_hull_meV_per_atom": 0, "magnetic_order": "none"}, "notes_on_the_results": {"notes": ["The same calculation in plain r²SCAN gives 188.13 eV. Part of that difference is the core's own, and alike in all of the element's crystals."]}, "run_times": {"this_property": ["HSE06 single point (2 atoms, 432 k-points): 5 s on 16 vCPUs (AMD EPYC).", "r²SCAN DFPT permittivity and Born charges with their ground state (2 atoms, 9×9×9 k-mesh, 9×9×9 k-mesh for the density and further k-points of its own for the field's response): 5 s on 4 vCPUs (AMD EPYC).", "pydefect, image-charge correction: 2 s on 4 vCPUs (AMD EPYC).", "HSE06 ΔSCF core-level binding energy from a ground state and a spin-polarised core-hole run (54 atoms, 16 k-points): 2.4 min on 16 vCPUs (AMD EPYC).", "r²SCAN single point (2 atoms, 432 k-points): 3 s on 4 vCPUs (AMD EPYC).", "r²SCAN ΔSCF core-level binding energy from a ground state and a spin-polarised core-hole run (54 atoms, 16 k-points): 17 s on 16 vCPUs (Intel Xeon).", "Together these used 45 vCPU-minutes."]}}